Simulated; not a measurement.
{"formula": "HfC", "space_group": "Fm-3m", "property": "the elastic constants, and the bulk, shear and Young's moduli", "method": {"name": "small strains, starting from the crystal as relaxed in revTPSS", "program": "VASP 6.6.1", "run_in": "revTPSS", "as_run": ["VASP strained the relaxed crystal, in revTPSS."], "in_general": "The cell is strained slightly along each independent direction, its atoms are relaxed, and the elastic constants are read from the stresses, in the ground state's own method and magnetic order. The moduli are Hill's means for a dense polycrystal at 0 K. They say how a perfect crystal gives at first, and nothing of when it yields or breaks. Our DFT code, VASP or ABINIT gives the forces and stresses, and our own scripts fit the constants to them. Outside our DFT code they also relax the atoms, and they correct VASP's stress for its cutoff."}, "notes": ["VASP strained the relaxed crystal, in revTPSS."], "structure": {"cell": {"a": 4.627}, "sites": [["Hf", "4a", 0, 0, 0], ["C", "4b", 0.5, 0.5, 0.5]], "relaxed_in": "revTPSS", "starting_structure": "a calculated one from the Materials Project"}, "values": {"bulk_modulus_in_GPa": 249, "shear_modulus_in_GPa": 191, "Young's_modulus_in_GPa": 455}, "notes_on_the_results": {"notes": ["Elastic constants in GPa (atoms relaxed under strains of about 2%): C₁₁ = 545, C₁₂ = 100, C₄₄ = 172.", "A polycrystal, by Hill's mean: bulk modulus 249 GPa, shear modulus 191 GPa, Young's modulus 455 GPa, Poisson's ratio 0.19."]}, "run_times": {"this_calculation": ["The learned potential PET-OMat, finite-difference Hessian to precondition DFT's relaxation, 2 runs (2 atoms): 1 s each on 4 vCPUs (Intel Xeon).", "VASP, revTPSS relaxation in a fixed cell for the elastic constants, 2 runs (2 atoms, 25×25×25 k-mesh, 1 step): 2.2 min each on 16 vCPUs.", "Together these used 72 vCPU-minutes."]}}